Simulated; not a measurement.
{"formula": "BaAuF6", "space_group": "P-1", "property": "lattice thermal conductivity", "of": {"temperature_K": 600}, "method": {"name": "the phonons' Boltzmann equation with three-phonon, four-phonon and isotope scattering but none by spins, and wave-like tunnelling between branches, on forces from r²SCAN", "program": "The DFT code, phono3py 4.13 and FourPhonon 1.3, with our own scripts for the force constants", "known_error": "In our tests near 300 K, some in PBEsol, crystals that were too anharmonic for this method or had imaginary modes came out at 0.3 to 4 times the measured value."}, "notes": ["The crystal is taken as perfectly ordered, and any mixing of its elements on one kind of site, as in a solid solution, would usually lower the conductivity, and greatly if their masses differ widely.", "The forces are those of the antiferromagnetic state that was calculated, at 0 K. Heat that the spins carry is left out, and so is their scattering of phonons. That scattering would lower the lattice's part, above all where the spins are disordered. In our test at 300 K, MnF₂, MnO and MnTe, and NiO and Fe₂O₃ with a U, came out at 0.7 to 1.4 times their measured conductivities, but Cr₂O₃ at 3.4 times.", "An element's sites are numbered in the order in which the structure lists them.", "Wavevectors q are in the reciprocal axes of the conventional cell.", "The values leave out spin–orbit coupling.", "The remaining notes are on the crystal's structure and ground state.", "r²SCAN can choose the wrong magnetic order, or give one to a crystal that really has none."], "caution": "Some of these results are doubtful; see the notes after them.", "values": {"conductivity_W_per_m_K": null}, "structure": {"cell": {"a": 4.682, "b": 5.036, "c": 5.121, "alpha": 95.9, "beta": 98.36, "gamma": 98.04}, "sites": [["Ba", "1a", 0, 0, 0], ["Au", "1h", 0.5, 0.5, 0.5], ["F", "2i", 0.1544, 0.5599, 0.2688], ["F", "2i", 0.269, 0.1653, 0.5564], ["F", "2i", 0.4367, 0.7462, 0.851]], "relaxed_in": "r²SCAN", "starting_structure": "a calculated one from the Open Quantum Materials Database"}, "ground_state": {"method": "r²SCAN", "program": "dft", "energy_above_hull_meV_per_atom": 22, "magnetic_order": "antiferromagnetic"}, "notes_on_the_results": {"notes": ["The conductivity isn't settled, since at 600 K the calculated widths of its phonons are on average 8.7% of their frequencies, and we trust this perturbation theory only up to 8%. The fitted force constants give no imaginary phonon.", "The solution itself came to 1.12 W/(m K), as a mean over directions. That and the figures below may be far off, and count as no values. In our tests, crystals that were too anharmonic mostly came out at 0.4 to 0.9 times their measured conductivities, but CuI at 4 times. The force constants were fitted to the forces in 86 randomly displaced supercells, with Born charges found by perturbation theory with PBEsol+U, on the crystal as relaxed in that, with a U of 2.5 eV on Au.", "By direction, the solution came to 1.19 W/(m K) along a, 1.09 along b and 0.98 along c, and its principal values are 0.85, 1.09 and 1.42. The lowest lies 33° from c.", "The heat capacity is 2.72 MJ/(m³ K). In displacements as large as classical thermal motion's, the cubic forces are 29% of the harmonic ones. The strongest bonds set that figure, which says little of a loosely held atom. Over all the modes, most of which carry little heat, the phonons' widths are on average 8.7% of their frequencies. Four-phonon collisions make 18% of the scattering of those that carry the heat.", "Half of the heat is carried by phonons below 50 cm⁻¹, and nine tenths below 193, in a spectrum that reaches 608 and whose widest gap runs from 467 to 540. Half is carried by free paths of over 3.9 nm, in modes that hold 2.1% of the heat capacity. Half is carried by phonons that are faster than 1.9 km/s, and half by those that live longer than 2.0 ps. These medians follow whichever modes still carry the heat, so more scattering can raise them.", "By frequency, in steps of 50 cm⁻¹ from zero, the shares of the heat are 50, 35, 4, 2, 2, 1, 1 and 3%, with 3% above 400. By branch, counted from the lowest at each wavevector, the first 6 carry 25, 25, 27, 5, 3 and 1%, and the other 18 together 14%.", "These are the 8 modes with the largest shares of the heat on this mesh of 1,331 wavevectors, each with its number of equivalent wavevectors, its frequency, speed and lifetime, and their joint share: branch 3 at q = (1/11, 0, 0), ×2, 24 cm⁻¹, 3.6 km/s, 15 ps, 2.4%; branch 3 at q = (0, 1/11, 0), ×2, 19 cm⁻¹, 3.3 km/s, 13 ps, 1.6%; branch 3 at q = (0, 0, 1/11), ×2, 20 cm⁻¹, 3.4 km/s, 11 ps, 1.4%; branch 1 at q = (0, 1/11, 0), ×2, 14 cm⁻¹, 2.2 km/s, 17 ps, 1.0%; branch 2 at q = (1/11, 0, −1/11), ×2, 18 cm⁻¹, 2.1 km/s, 19 ps, 0.9%; branch 2 at q = (1/11, 0, 0), ×2, 16 cm⁻¹, 2.6 km/s, 10 ps, 0.8%; branch 1 at q = (1/11, −1/11, 0), ×2, 14 cm⁻¹, 1.9 km/s, 21 ps, 0.8%; branch 3 at q = (1/11, 1/11, 0), ×2, 37 cm⁻¹, 3.8 km/s, 5.6 ps, 0.7%. The modes nearest Γ also stand for the longer waves that the mesh misses, so their shares, and those of the lowest frequencies, depend on the mesh. The four-phonon rates are sampled at random, so the lifetime and share of a mode that is scattered mostly that way can be far off.", "It would be 21% higher without four-phonon scattering, the same with one isotope of each element, and the same by relaxation times, which treat every collision as resisting the flow. Tunnelling between modes gives 26% of it, or 0.29 W/(m K), which is left out of the shares of the heat above. Our own correction for the longest sound waves, which phono3py's mesh samples poorly, gives 6% of the conductivity. In grains of 100 nm, whose walls scatter every phonon, it is 1.05 W/(m K), or 94% as much. That includes 0.29 W/(m K) of tunnelling, which was calculated again with the walls' scattering added to the modes' widths. Of the heat in those grains, tunnelling aside, half is carried below 52 cm⁻¹ and nine tenths below 209, and the lowest three branches carry 75%. With tunnelling, the conductivity within such a grain is 1.10 W/(m K) along a, 1.02 along b and 0.93 along c. Tunnelling isn't calculated again for the mean values without four-phonon scattering and with one isotope of each element, but is held at 0.29 W/(m K).", "By the fitted force constants, the lowest optical mode at Γ is 83 cm⁻¹, with 69% of its kinetic energy on Ba, 21% on Au and 10% on F; and the lowest mode of the waves that double the cell, at q = (0, 1/2, 1/2), is 43 cm⁻¹, with 40% of its kinetic energy on Ba, 39% on Au and 22% on F (11% on F3). A mode can be low because its atoms are heavy, so these shares needn't show which atom is held most loosely.", "At 600 K its phonons are strongly damped. Heat then also shifts their frequencies, which is left out, and can change the value by a third or more.", "A separate calculation of its harmonic spectrum, by frozen waves, found no imaginary mode at its own wavevectors.", "The remaining notes are on the crystal's structure and ground state.", "Without a U, the gap in r²SCAN of a compound with moments on an open d shell can be several times too narrow."]}, "run_times": {"this_property": ["Drawing of randomly displaced supercells: 1 s on 4 vCPUs (AMD EPYC).", "r²SCAN single point, 90 runs (spin-polarised): from 10 s (48 atoms, 12 k-points) to 84 s (80 atoms, 18 k-points) on 16 vCPUs, summing to 47 min.", "PBEsol+U single point, 4 runs (16 atoms, spin-polarised): from 11 s (24 k-points, light settings) to 16 s (40 k-points) on 4 vCPUs (AMD EPYC), summing to 54 s.", "PBEsol+U single point, 2 runs (16 atoms, spin-polarised): 20 s (168 k-points) and 22 s (192 k-points) on 16 vCPUs (AMD EPYC).", "PBEsol+U search for the lowest filling of the orbitals, 2 runs (16 atoms, 12 k-points, spin-polarised, light settings): 5 to 8 s each on 4 vCPUs (AMD EPYC).", "PBEsol+U relaxation, 2 runs (16 atoms, spin-polarised): 15 s (40 k-points, 9 steps) and 16 s (96 k-points, 2 steps) on 16 vCPUs (AMD EPYC).", "PBEsol+U single point with band energies, 3 runs (16 atoms, 168 k-points, spin-polarised): from 11 s (bands at 15 k-points) to 22 s (bands at 297 k-points) on 16 vCPUs (AMD EPYC), summing to 51 s.", "PBEsol+U DFPT permittivity and Born charges with their ground state (16 atoms, 108 k-points, further k-points of its own for the field's response, spin-polarised): 1.7 min on 16 vCPUs (AMD EPYC).", "phono3py and FourPhonon, phonon Boltzmann transport with three-phonon scattering and randomly sampled four-phonon processes, after a fit of force constants to given forces (8 atoms, 1,331 three-phonon q-points): 7.5 min on 16 vCPUs (AMD EPYC).", "Together these used 16 vCPU-hours."]}}